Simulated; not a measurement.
{"formula": "LaB3O6", "space_group": "P2_1/c", "property": "refractive index and optical absorption", "method": {"name": "r²SCAN by independent particles, moved to HSE06's gap, without excitons, local fields, phonons or spin–orbit coupling", "program": "dft", "known_error": "In our tests on 54 crystals with direct gaps over 1.2 eV, it missed the refractive index measured below the gap by 3% on average, while Abbe numbers were about a quarter too high, and absorption near the edge was often only half the measured."}, "notes": ["r²SCAN misplaces the f levels of La, so the transitions from or to them are unreliable.", "The onsets share the error of HSE06's gap. In our tests on 19 crystals other than halides to which it gave over 6 eV, HSE06 missed the measured gap, mostly an edge of absorption, by 0.65 eV on average, and was usually too narrow.", "Coordinates of k are in the reciprocal axes of the conventional cell.", "The remaining notes are on the crystal's structure and ground state.", "The measured crystal that matches it was made under high pressure, and may be only metastable at normal pressure.", "The gap in r²SCAN is typically 20 to 30% too narrow, by our tests."], "values": {"refractive_index_at_long_wavelengths": 1.79, "electronic_permittivity": 3.19, "refractive_index_at_589_nm": 1.8, "refractive_index_at_589_nm_by_polarisation": {"along b": 1.79, "at 36° from a": 1.81, "at 37° from c": 1.82}, "birefringence_at_long_wavelengths": 0.029, "birefringence_at_589_nm": 0.03, "abbe_number": 78, "onset_of_direct_absorption_at_1_per_μm_eV": 7.06, "onset_above_band_gap_eV": 0.13, "onset_of_direct_absorption_at_10_per_μm_eV": 7.3, "direct_absorption_at_589_nm_per_μm": 0, "efficiency_of_an_ideal_solar_cell_0.5_μm_thick_by_direct_absorption_percent": 0.0}, "measured": ["Measured on LaB3O6 (phase not stated): refractive index 1.694 (at 589 nm, least principal value).", "Measured on LaB3O6 (monoclinic, C2/c): refractive index 1.769 (single crystal, at 589 nm, middle principal value).", "Measured on LaB3O6 (phase not stated): refractive index 1.769 (at 589 nm, middle principal value).", "Measured on LaB3O6 (phase not stated): refractive index 1.791 (at 589 nm, greatest principal value)."], "structure": {"cell": {"a": 4.242, "b": 11.734, "c": 7.313, "beta": 91.14}, "sites": [["La", "4e", 0.2194, 0.1241, 0.3815], ["B", "4e", 0.1956, 0.0937, 0.874], ["B", "4e", 0.3112, 0.6218, 0.4274], ["B", "4e", 0.3233, 0.666, 0.7887], ["O", "4e", 0.153, 0.6275, 0.6104], ["O", "4e", 0.2066, 0.524, 0.3191], ["O", "4e", 0.2206, 0.7159, 0.3079], ["O", "4e", 0.2501, 0.5904, 0.9367], ["O", "4e", 0.3329, 0.1679, 0.7367], ["O", "4e", 0.3494, 0.1206, 0.0463]], "relaxed_in": "r²SCAN", "starting_structure": "a measured one from the Crystallography Open Database"}, "ground_state": {"method": "r²SCAN", "program": "dft", "energy_above_hull_meV_per_atom": 2, "magnetic_order": "none"}, "notes_on_the_results": {"notes": ["Every transition is moved up by 1.90 eV, which makes the least direct gap 6.93 eV, as in HSE06. That is also its band gap.", "The transition across r²SCAN's least direct gap, at the zone-boundary point k = (0.5, 0, 0), is forbidden or nearly so: its Kane energy 2|p|²/m is under 0.01 eV. The first transition at that point whose mean Kane energy is 1 eV or more lies 2.83 eV higher.", "The polarisations' onsets lie close together: their spread, from where one reaches 1 per μm to where all do, is 0.06 eV.", "Up to 14 eV, the mean ε₂, smoothed, has peaks of 1.2 at 7.7 eV and 4.0 at 11.5 eV."]}, "run_times": {"this_property": ["HSE06 single point with band energies (40 atoms, 20 k-points, bands at 6 k-points): 37 s on 16 vCPUs (AMD EPYC).", "r²SCAN single point with independent-particle optics, 2 runs (40 atoms, 48 k-points): 19 s (1 k-point for the optics, 112 empty bands) and 4.9 min (140 empty bands) on 16 vCPUs (AMD EPYC).", "Together these used 93 vCPU-minutes."]}}